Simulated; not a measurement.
{"formula": "ZnAl2Se4", "space_group": "I-4", "property": "point defect", "of": {"defect": "Se vacancy"}, "method": {"name": "DD-RSH-CAM supercell at one k-point, with the atoms held where r²SCAN left them after a search in PBEsol, and corrected for its size", "program": "VASP 6.6.1, with our DFT code for the band gap and the permittivities, and pydefect 0.10.1 for the correction", "known_error": "Seven anion vacancies' levels were 0.2 eV from measured ones on average."}, "notes": ["Charges from +2 to 0 were calculated, in a supercell of 56 atoms whose images lie 11.1 Å apart. There, at one mean-value k-point, away from Γ, VASP relaxed seven defect structures with PBEsol, and then, with r²SCAN, the best at each charge that the defect held. A relaxation stops, often at its first step in the second functional, once it is predicted to gain under 4 meV more in the first or 8 meV in the second, and that gain is counted. One that runs out of steps may have up to 50 meV left. The size correction (after Kumagai and Oba) uses a static permittivity of 8.3 to 8.4 by axis.", "The remaining notes are on the crystal's structure and ground state.", "The gap in r²SCAN is typically 20 to 30% too narrow, by our tests."], "caution": "Some of these results are doubtful; see the notes after them.", "values": {"host_band_gap_eV": 3.91, "stable_charges": null, "transition_levels": [{"charges": "+2/0", "above_valence_band_eV": 1.66, "below_conduction_band_eV": 2.25}]}, "structure": {"cell": {"a": 5.571, "c": 10.909}, "sites": [["Zn", "2a", 0, 0, 0], ["Al", "2b", 0, 0, 0.5], ["Al", "2c", 0, 0.5, 0.25], ["Se", "8g", 0.2385, 0.2511, 0.6313]], "relaxed_in": "r²SCAN", "starting_structure": "a measured one from the Crystallography Open Database"}, "ground_state": {"method": "r²SCAN", "program": "our DFT code", "energy_above_hull_meV_per_atom": 0, "magnetic_order": "none"}, "notes_on_the_results": {"notes": ["VASP then ran DD-RSH-CAM on three of the defect's structures and on the perfect cell, with the atoms held. Those are the states that were stable in r²SCAN or might become so, and the hybrid hasn't tested any other charge. The valence-band top is the perfect cell's highest level, moved by r²SCAN's step from its k-point to the true top, and the gap of 3.9 eV is DD-RSH-CAM's by our DFT code. DD-RSH-CAM's share of exact exchange falls from 100% at short range to 18% at long range, which is the inverse of the crystal's electronic permittivity, and is half way between at 0.4 Å.", "The study in r²SCAN has these doubts. A separate search, for the crystal's doping limits, found this defect lower, with a formation energy at the valence-band top of 4.68 eV at a charge of −1 and 7.64 eV at −2. So which charges are stable isn't settled, nor is any level or energy that this undercuts. The hybrid ran only on its structures, so a level beside a charge of −1 and −2 isn't settled here either.", "As the Fermi level rises through the gap, the defect's charge seems to go from +2 to 0. (+2/0) lies 1.66 eV above the valence-band top and 2.25 eV below the conduction-band bottom. It takes more than one electron at once (negative U), and there the charge +1 lies 0.38 eV higher. No negative state was found to be stable in the gap.", "Counting from the valence-band top, the study from r²SCAN's energies, in HSE06's gap of 3.3 eV, has (+2/0) at 1.27 eV. That puts (+2/0) 2.02 eV below HSE06's conduction-band bottom.", "At a charge of +2, its 2 nearest Al (at first 2.40 Å away) move about 0.7 Å outwards, and its nearest Zn (at first 2.47 Å away) moves about 0.65 Å outwards. At a charge of 0, its 2 nearest Al (at first 2.40 Å away) move about 0.4 Å inwards, and its nearest Zn (at first 2.47 Å away) moves about 0.6 Å outwards.", "No run was made at a negative charge, since the search stops where PBEsol shows no level of the defect's own for more electrons, so such a state isn't ruled out.", "The remaining notes are on the crystal's structure and ground state.", "Only estimates put some other structures of this formula higher, so one may still be lower. They rest partly on a stored DFT result in our DFT code's r²SCAN+rVV10, shifted by a fit to the scale of our DFT code's r²SCAN, and partly on a structure that a learned potential relaxed, and DFT didn't."]}, "run_times": {"this_property": ["Our DFT code, r²SCAN DFPT permittivity and Born charges with their ground state (7 atoms, 5×5×5 k-mesh, further k-points of its own for the field's response): 19 s on 16 vCPUs (AMD EPYC).", "Our DFT code, RPA@r²SCAN dielectric matrix at one q-point with its ground state (7 atoms, 4 k-points, 706 empty bands, 150 eV screening cutoff): 9 s on 16 vCPUs (AMD EPYC).", "Our DFT code, DD-RSH-CAM single point (7 atoms, 4×4×4 k-mesh): 47 s on 16 vCPUs (Intel Xeon Platinum 8124M).", "Our DFT code, DD-RSH-CAM's screened stand-in single point with band energies (7 atoms, 4×4×4 k-mesh, bands at 2 k-points): 31 s on 16 vCPUs (AMD EPYC).", "Our DFT code, r²SCAN single point (7 atoms, 4×4×4 k-mesh): 7 s on 4 vCPUs (Intel Xeon 6975P-C).", "Our DFT code, HSE06 single point with band energies (7 atoms, 4×4×4 k-mesh, bands at 2 k-points): 39 s on 16 vCPUs (Intel Xeon).", "Our DFT code, r²SCAN single point with band energies (7 atoms, 128 k-points, bands at 4 k-points): 8 s on 4 vCPUs (Intel Xeon 6975P-C).", "Our DFT code, r²SCAN DFPT Γ-point phonons, permittivity and Born charges with their ground state (7 atoms, 5×5×5 k-mesh, further k-points of its own for the field's response): 28 s on 16 vCPUs (AMD EPYC).", "pydefect, finite-size charge corrections, 8 runs: 1 to 3 s each on 4 vCPUs (AMD EPYC), summing to 15 s.", "Its runs, timed or not, include those on the perfect crystal, and the semilocal search for the defect's structures."]}}